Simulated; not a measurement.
{"series": "Quadrupole couplings: pairs of H in oxygen vacancies in amorphous In–Ga–Zn oxides with In:Ga = 2:1", "what_changes": "Zn's share of the cations, and the rate of cooling where the members' names differ in it", "about": "These values are gathered from the members' own records, and the series may have further members that aren't given here. A pair of members is compared in the methods that have both. The methods disagree on it if two put it in opposite orders, each by more than any stated margin, and it's otherwise too close to tell if one is within that margin. Signs are counted likewise. A percentage is null where the mean size is within the margin. Agreement between methods doesn't show that they're right.", "quantities": [{"quantity": "the mean over a film of the size of ²H's C_Q at a hydroxyl's H at charge +2, in MHz", "methods_and_checks": ["Plane-wave PAW DFT in VASP 6.6.1, with the potentials In_d, Ga_d_GW, Zn, O and H, at 450 eV, in a periodic amorphous cell of about 72 metal atoms, made self-consistent at the one k-point (¼, ¼, ¼). Each run begins with a rough one in PBEsol, which in a charged cell gives a BRMIX warning, as it starts from neutral atoms. Every run is a single point at a structure that r²SCAN relaxed in our DFT code, in a cell that a learned potential had quenched. A defect's structure is a minimum from a search about one site. It needn't be the lowest there, nor its charge the stable one. The cell has one defect for about 100 O, and a uniform background cancels any charge. Its O are matched to the perfect film's by the least movement, which also names any vacant site, and a distance from the defect is from the nearest of that site and its H. r²SCAN and LAK are meta-GGAs, and HSE06 is a screened hybrid. A quadrupole coupling, as NMR sees it, is C_Q = eQV_zz/h, where V_zz is the largest principal value in size of the electric field gradient at the nucleus, with the atoms at rest and no spin. η is that tensor's asymmetry, from 0 to 1, and near 1 the sign of C_Q means little. Q is 2.85783 for ²H, −25.58 for ¹⁷O, 772 for ¹¹⁵In, 107 for ⁷¹Ga and 122 for ⁶⁷Zn, in mb (Pyykkö, Mol. Phys. 116, 1328, 2018), the last good to 8%. The cores are frozen, so their polarisation is left out. The atoms described are any H, any hydroxyl's O, the nearest metal to any H on metal and, where electrons are trapped, the nearby metal or pair of metals whose spheres gain most s electrons in r²SCAN. Beside an H, those must also match the metals that hold the electrons in our DFT code. If that leaves no O or no metal, the most changed one is added, which is that within 4 Å whose 1s level the defect moves most, up or down. In, Ga and Zn count as bonded to O within 2.65, 2.35 and 2.5 Å, and to H within 2.45, 2.2 and 2.25, and H to O within 1.3. Against PySCF's r²SCAN with all electrons in 11 small molecules, the gradients at In, Ga and Zn were on average 10 to 12% too small with the usual potentials, and 2 to 4% with semicore ones, which free the next s and p shells. With either they were about 4% too small at O, and 3% too large at H. In four cells of amorphous InGaZnO₄, semicore potentials raised In's by 10%, Ga's by 9% and Zn's by 4%. No value here is corrected for that. In five defects' cells with the usual potentials, a cutoff of 600 eV or four k-points moved an element's in r²SCAN by under 1% on average. No larger cell was tried, and no second code has repeated a film. Against seven measured couplings of Zn, Ga and O in crystalline oxides and hydroxides, r²SCAN's median miss was 20%, which misses our bar of 15%, LAK's 20% and HSE06's 18%. r²SCAN's were 20 to 26% too small at three Ga, 43% at the one Zn, and up to 17% too large at three O. With semicore potentials, which we tried afterwards, its median miss was 18%. We found none at In or H, or in a film. Sites with no such form, which can be most of them, give no value. Two sites that lead to one form count once, and a quantity is over those that have it in all its methods. The methods share their atoms, so they can agree on a difference that is only the sample's scatter."], "members": [{"member": "In:Ga:Zn = 2:1:0, cooled at 10 K/ps", "note": "Over 8 values, with a standard error of about 0.022. In 2, the form leaves a lasting rearrangement of the film.", "r²SCAN": 0.213, "LAK": 0.211, "HSE06": 0.214}, {"member": "In:Ga:Zn = 2:1:1, cooled at 10 K/ps", "note": "Over 8 values, with a standard error of about 0.015. In 1, the form leaves a lasting rearrangement of the film.", "r²SCAN": 0.239, "LAK": 0.238, "HSE06": 0.24}, {"member": "In:Ga:Zn = 4:2:3, cooled at 10 K/ps", "note": "Over 6 values, with a standard error of about 0.027.", "r²SCAN": 0.241, "LAK": 0.24, "HSE06": 0.242}, {"member": "In:Ga:Zn = 2:1:2, cooled at 10 K/ps", "note": "Over 7 values, with a standard error of about 0.017. In 2, the form relaxes to another structure in HSE06. In 1, the form leaves a lasting rearrangement of the film.", "r²SCAN": 0.221, "LAK": 0.22, "HSE06": 0.222}, {"member": "In:Ga:Zn = 2:1:3, cooled at 10 K/ps", "note": "Over 7 values, with a standard error of about 0.025. In 1, the form leaves a lasting rearrangement of the film.", "r²SCAN": 0.215, "LAK": 0.213, "HSE06": 0.216}], "agreement": {"margin": 0.038, "all methods": {"on_each_member's_sign": {"agree": 5, "disagree": 0}, "on_each_pair's_order": {"agree": 0, "disagree": 0, "too_close_to_tell": 10}}, "LAK against r²SCAN": {"on_each_member's_sign": {"agree": 5, "disagree": 0}, "on_each_pair's_order": {"agree": 0, "disagree": 0, "too_close_to_tell": 10}, "mean_difference": -0.0014, "mean_absolute_difference_as_percent_of_the_mean_size": 0.6, "mean_absolute_difference_in_changes_between_members_as_percent_of_their_mean_size": null}, "HSE06 against r²SCAN": {"on_each_member's_sign": {"agree": 5, "disagree": 0}, "on_each_pair's_order": {"agree": 0, "disagree": 0, "too_close_to_tell": 10}, "mean_difference": 0.001, "mean_absolute_difference_as_percent_of_the_mean_size": 0.4, "mean_absolute_difference_in_changes_between_members_as_percent_of_their_mean_size": null}}}, {"quantity": "the mean over a film of the size of ²H's C_Q at an H on metal at charge +2, in MHz", "methods_and_checks": ["Plane-wave PAW DFT in VASP 6.6.1, with the potentials In_d, Ga_d_GW, Zn, O and H, at 450 eV, in a periodic amorphous cell of about 72 metal atoms, made self-consistent at the one k-point (¼, ¼, ¼). Each run begins with a rough one in PBEsol, which in a charged cell gives a BRMIX warning, as it starts from neutral atoms. Every run is a single point at a structure that r²SCAN relaxed in our DFT code, in a cell that a learned potential had quenched. A defect's structure is a minimum from a search about one site. It needn't be the lowest there, nor its charge the stable one. The cell has one defect for about 100 O, and a uniform background cancels any charge. Its O are matched to the perfect film's by the least movement, which also names any vacant site, and a distance from the defect is from the nearest of that site and its H. r²SCAN and LAK are meta-GGAs, and HSE06 is a screened hybrid. A quadrupole coupling, as NMR sees it, is C_Q = eQV_zz/h, where V_zz is the largest principal value in size of the electric field gradient at the nucleus, with the atoms at rest and no spin. η is that tensor's asymmetry, from 0 to 1, and near 1 the sign of C_Q means little. Q is 2.85783 for ²H, −25.58 for ¹⁷O, 772 for ¹¹⁵In, 107 for ⁷¹Ga and 122 for ⁶⁷Zn, in mb (Pyykkö, Mol. Phys. 116, 1328, 2018), the last good to 8%. The cores are frozen, so their polarisation is left out. The atoms described are any H, any hydroxyl's O, the nearest metal to any H on metal and, where electrons are trapped, the nearby metal or pair of metals whose spheres gain most s electrons in r²SCAN. Beside an H, those must also match the metals that hold the electrons in our DFT code. If that leaves no O or no metal, the most changed one is added, which is that within 4 Å whose 1s level the defect moves most, up or down. In, Ga and Zn count as bonded to O within 2.65, 2.35 and 2.5 Å, and to H within 2.45, 2.2 and 2.25, and H to O within 1.3. Against PySCF's r²SCAN with all electrons in 11 small molecules, the gradients at In, Ga and Zn were on average 10 to 12% too small with the usual potentials, and 2 to 4% with semicore ones, which free the next s and p shells. With either they were about 4% too small at O, and 3% too large at H. In four cells of amorphous InGaZnO₄, semicore potentials raised In's by 10%, Ga's by 9% and Zn's by 4%. No value here is corrected for that. In five defects' cells with the usual potentials, a cutoff of 600 eV or four k-points moved an element's in r²SCAN by under 1% on average. No larger cell was tried, and no second code has repeated a film. Against seven measured couplings of Zn, Ga and O in crystalline oxides and hydroxides, r²SCAN's median miss was 20%, which misses our bar of 15%, LAK's 20% and HSE06's 18%. r²SCAN's were 20 to 26% too small at three Ga, 43% at the one Zn, and up to 17% too large at three O. With semicore potentials, which we tried afterwards, its median miss was 18%. We found none at In or H, or in a film. Sites with no such form, which can be most of them, give no value. Two sites that lead to one form count once, and a quantity is over those that have it in all its methods. The methods share their atoms, so they can agree on a difference that is only the sample's scatter."], "members": [{"member": "In:Ga:Zn = 2:1:0, cooled at 10 K/ps", "note": "Over 8 values, with a standard error of about 0.007. In 2, the form leaves a lasting rearrangement of the film.", "r²SCAN": 0.054, "LAK": 0.056, "HSE06": 0.056}, {"member": "In:Ga:Zn = 2:1:1, cooled at 10 K/ps", "note": "Over 8 values, with a standard error of about 0.009. In 1, the form leaves a lasting rearrangement of the film.", "r²SCAN": 0.049, "LAK": 0.05, "HSE06": 0.05}, {"member": "In:Ga:Zn = 4:2:3, cooled at 10 K/ps", "note": "Over 6 values, with a standard error of about 0.008.", "r²SCAN": 0.05, "LAK": 0.052, "HSE06": 0.051}, {"member": "In:Ga:Zn = 2:1:2, cooled at 10 K/ps", "note": "Over 7 values, with a standard error of about 0.007. In 2, the form relaxes to another structure in HSE06. In 1, the form leaves a lasting rearrangement of the film.", "r²SCAN": 0.055, "LAK": 0.057, "HSE06": 0.056}, {"member": "In:Ga:Zn = 2:1:3, cooled at 10 K/ps", "note": "Over 7 values, with a standard error of about 0.005. In 1, the form leaves a lasting rearrangement of the film.", "r²SCAN": 0.053, "LAK": 0.055, "HSE06": 0.054}], "agreement": {"margin": 0.012, "all methods": {"on_each_member's_sign": {"agree": 5, "disagree": 0}, "on_each_pair's_order": {"agree": 0, "disagree": 0, "too_close_to_tell": 10}}, "LAK against r²SCAN": {"on_each_member's_sign": {"agree": 5, "disagree": 0}, "on_each_pair's_order": {"agree": 0, "disagree": 0, "too_close_to_tell": 10}, "mean_difference": 0.0018, "mean_absolute_difference_as_percent_of_the_mean_size": 3.4, "mean_absolute_difference_in_changes_between_members_as_percent_of_their_mean_size": null}, "HSE06 against r²SCAN": {"on_each_member's_sign": {"agree": 5, "disagree": 0}, "on_each_pair's_order": {"agree": 0, "disagree": 0, "too_close_to_tell": 10}, "mean_difference": 0.0012, "mean_absolute_difference_as_percent_of_the_mean_size": 2.3, "mean_absolute_difference_in_changes_between_members_as_percent_of_their_mean_size": null}}}, {"quantity": "the mean over a film of the size of ²H's C_Q at an H on metal at charge 0, in MHz", "methods_and_checks": ["Plane-wave PAW DFT in VASP 6.6.1, with the potentials In_d, Ga_d_GW, Zn, O and H, at 450 eV, in a periodic amorphous cell of about 72 metal atoms, made self-consistent at the one k-point (¼, ¼, ¼). Each run begins with a rough one in PBEsol, which in a charged cell gives a BRMIX warning, as it starts from neutral atoms. Every run is a single point at a structure that r²SCAN relaxed in our DFT code, in a cell that a learned potential had quenched. A defect's structure is a minimum from a search about one site. It needn't be the lowest there, nor its charge the stable one. The cell has one defect for about 100 O, and a uniform background cancels any charge. Its O are matched to the perfect film's by the least movement, which also names any vacant site, and a distance from the defect is from the nearest of that site and its H. r²SCAN and LAK are meta-GGAs, and HSE06 is a screened hybrid. A quadrupole coupling, as NMR sees it, is C_Q = eQV_zz/h, where V_zz is the largest principal value in size of the electric field gradient at the nucleus, with the atoms at rest and no spin. η is that tensor's asymmetry, from 0 to 1, and near 1 the sign of C_Q means little. Q is 2.85783 for ²H, −25.58 for ¹⁷O, 772 for ¹¹⁵In, 107 for ⁷¹Ga and 122 for ⁶⁷Zn, in mb (Pyykkö, Mol. Phys. 116, 1328, 2018), the last good to 8%. The cores are frozen, so their polarisation is left out. The atoms described are any H, any hydroxyl's O, the nearest metal to any H on metal and, where electrons are trapped, the nearby metal or pair of metals whose spheres gain most s electrons in r²SCAN. Beside an H, those must also match the metals that hold the electrons in our DFT code. If that leaves no O or no metal, the most changed one is added, which is that within 4 Å whose 1s level the defect moves most, up or down. In, Ga and Zn count as bonded to O within 2.65, 2.35 and 2.5 Å, and to H within 2.45, 2.2 and 2.25, and H to O within 1.3. Against PySCF's r²SCAN with all electrons in 11 small molecules, the gradients at In, Ga and Zn were on average 10 to 12% too small with the usual potentials, and 2 to 4% with semicore ones, which free the next s and p shells. With either they were about 4% too small at O, and 3% too large at H. In four cells of amorphous InGaZnO₄, semicore potentials raised In's by 10%, Ga's by 9% and Zn's by 4%. No value here is corrected for that. In five defects' cells with the usual potentials, a cutoff of 600 eV or four k-points moved an element's in r²SCAN by under 1% on average. No larger cell was tried, and no second code has repeated a film. Against seven measured couplings of Zn, Ga and O in crystalline oxides and hydroxides, r²SCAN's median miss was 20%, which misses our bar of 15%, LAK's 20% and HSE06's 18%. r²SCAN's were 20 to 26% too small at three Ga, 43% at the one Zn, and up to 17% too large at three O. With semicore potentials, which we tried afterwards, its median miss was 18%. We found none at In or H, or in a film. Sites with no such form, which can be most of them, give no value. Two sites that lead to one form count once, and a quantity is over those that have it in all its methods. The methods share their atoms, so they can agree on a difference that is only the sample's scatter."], "members": [{"member": "In:Ga:Zn = 2:1:0, cooled at 10 K/ps", "note": "Over 16 values, with a standard error of about 0.005. In 4, the form leaves a lasting rearrangement of the film. In 2, the form relaxes to another structure in HSE06.", "r²SCAN": 0.059, "LAK": 0.061, "HSE06": 0.06}, {"member": "In:Ga:Zn = 2:1:1, cooled at 10 K/ps", "note": "Over 16 values, with a standard error of about 0.005. In 4, the form leaves a lasting rearrangement of the film.", "r²SCAN": 0.059, "LAK": 0.061, "HSE06": 0.06}, {"member": "In:Ga:Zn = 4:2:3, cooled at 10 K/ps", "note": "Over 12 values, with a standard error of about 0.006.", "r²SCAN": 0.06, "LAK": 0.062, "HSE06": 0.061}, {"member": "In:Ga:Zn = 2:1:2, cooled at 10 K/ps", "note": "Over 14 values, with a standard error of about 0.004. In 6, the form leaves a lasting rearrangement of the film.", "r²SCAN": 0.06, "LAK": 0.062, "HSE06": 0.062}, {"member": "In:Ga:Zn = 2:1:3, cooled at 10 K/ps", "note": "Over 14 values, with a standard error of about 0.004.", "r²SCAN": 0.059, "LAK": 0.061, "HSE06": 0.06}], "agreement": {"margin": 0.008, "all methods": {"on_each_member's_sign": {"agree": 5, "disagree": 0}, "on_each_pair's_order": {"agree": 0, "disagree": 0, "too_close_to_tell": 10}}, "LAK against r²SCAN": {"on_each_member's_sign": {"agree": 5, "disagree": 0}, "on_each_pair's_order": {"agree": 0, "disagree": 0, "too_close_to_tell": 10}, "mean_difference": 0.002, "mean_absolute_difference_as_percent_of_the_mean_size": 3.4, "mean_absolute_difference_in_changes_between_members_as_percent_of_their_mean_size": null}, "HSE06 against r²SCAN": {"on_each_member's_sign": {"agree": 5, "disagree": 0}, "on_each_pair's_order": {"agree": 0, "disagree": 0, "too_close_to_tell": 10}, "mean_difference": 0.0012, "mean_absolute_difference_as_percent_of_the_mean_size": 2.0, "mean_absolute_difference_in_changes_between_members_as_percent_of_their_mean_size": null}}}, {"quantity": "the mean over a film of the size of ¹¹⁵In's C_Q at the nearest metal to an H on metal at charge 0, in MHz", "methods_and_checks": ["Plane-wave PAW DFT in VASP 6.6.1, with the potentials In_d, Ga_d_GW, Zn, O and H, at 450 eV, in a periodic amorphous cell of about 72 metal atoms, made self-consistent at the one k-point (¼, ¼, ¼). Each run begins with a rough one in PBEsol, which in a charged cell gives a BRMIX warning, as it starts from neutral atoms. Every run is a single point at a structure that r²SCAN relaxed in our DFT code, in a cell that a learned potential had quenched. A defect's structure is a minimum from a search about one site. It needn't be the lowest there, nor its charge the stable one. The cell has one defect for about 100 O, and a uniform background cancels any charge. Its O are matched to the perfect film's by the least movement, which also names any vacant site, and a distance from the defect is from the nearest of that site and its H. r²SCAN and LAK are meta-GGAs, and HSE06 is a screened hybrid. A quadrupole coupling, as NMR sees it, is C_Q = eQV_zz/h, where V_zz is the largest principal value in size of the electric field gradient at the nucleus, with the atoms at rest and no spin. η is that tensor's asymmetry, from 0 to 1, and near 1 the sign of C_Q means little. Q is 2.85783 for ²H, −25.58 for ¹⁷O, 772 for ¹¹⁵In, 107 for ⁷¹Ga and 122 for ⁶⁷Zn, in mb (Pyykkö, Mol. Phys. 116, 1328, 2018), the last good to 8%. The cores are frozen, so their polarisation is left out. The atoms described are any H, any hydroxyl's O, the nearest metal to any H on metal and, where electrons are trapped, the nearby metal or pair of metals whose spheres gain most s electrons in r²SCAN. Beside an H, those must also match the metals that hold the electrons in our DFT code. If that leaves no O or no metal, the most changed one is added, which is that within 4 Å whose 1s level the defect moves most, up or down. In, Ga and Zn count as bonded to O within 2.65, 2.35 and 2.5 Å, and to H within 2.45, 2.2 and 2.25, and H to O within 1.3. Against PySCF's r²SCAN with all electrons in 11 small molecules, the gradients at In, Ga and Zn were on average 10 to 12% too small with the usual potentials, and 2 to 4% with semicore ones, which free the next s and p shells. With either they were about 4% too small at O, and 3% too large at H. In four cells of amorphous InGaZnO₄, semicore potentials raised In's by 10%, Ga's by 9% and Zn's by 4%. No value here is corrected for that. In five defects' cells with the usual potentials, a cutoff of 600 eV or four k-points moved an element's in r²SCAN by under 1% on average. No larger cell was tried, and no second code has repeated a film. Against seven measured couplings of Zn, Ga and O in crystalline oxides and hydroxides, r²SCAN's median miss was 20%, which misses our bar of 15%, LAK's 20% and HSE06's 18%. r²SCAN's were 20 to 26% too small at three Ga, 43% at the one Zn, and up to 17% too large at three O. With semicore potentials, which we tried afterwards, its median miss was 18%. We found none at In or H, or in a film. Sites with no such form, which can be most of them, give no value. Two sites that lead to one form count once, and a quantity is over those that have it in all its methods. The methods share their atoms, so they can agree on a difference that is only the sample's scatter."], "members": [{"member": "In:Ga:Zn = 2:1:0, cooled at 10 K/ps", "note": "Over 7 values, with a standard error of about 41. In 2, the form leaves a lasting rearrangement of the film. In 1, the form relaxes to another structure in HSE06.", "r²SCAN": 191.0, "LAK": 189.0, "HSE06": 199.0}, {"member": "In:Ga:Zn = 2:1:1, cooled at 10 K/ps", "note": "Over 8 values, with a standard error of about 31. In 2, the form leaves a lasting rearrangement of the film.", "r²SCAN": 254.0, "LAK": 252.0, "HSE06": 267.0}, {"member": "In:Ga:Zn = 4:2:3, cooled at 10 K/ps", "note": "Over 8 values, with a standard error of about 29.", "r²SCAN": 219.0, "LAK": 218.0, "HSE06": 227.0}, {"member": "In:Ga:Zn = 2:1:2, cooled at 10 K/ps", "note": "Over 7 values, with a standard error of about 51. In 2, the form leaves a lasting rearrangement of the film.", "r²SCAN": 282.0, "LAK": 281.0, "HSE06": 296.0}, {"member": "In:Ga:Zn = 2:1:3, cooled at 10 K/ps", "note": "Over 7 values, with a standard error of about 44.", "r²SCAN": 235.0, "LAK": 235.0, "HSE06": 245.0}], "agreement": {"margin": 72.0, "all methods": {"on_each_member's_sign": {"agree": 5, "disagree": 0}, "on_each_pair's_order": {"agree": 1, "disagree": 0, "too_close_to_tell": 9}}, "LAK against r²SCAN": {"on_each_member's_sign": {"agree": 5, "disagree": 0}, "on_each_pair's_order": {"agree": 1, "disagree": 0, "too_close_to_tell": 9}, "mean_difference": -1.2, "mean_absolute_difference_as_percent_of_the_mean_size": 0.5, "mean_absolute_difference_in_changes_between_members_as_percent_of_their_mean_size": null}, "HSE06 against r²SCAN": {"on_each_member's_sign": {"agree": 5, "disagree": 0}, "on_each_pair's_order": {"agree": 1, "disagree": 0, "too_close_to_tell": 9}, "mean_difference": 10.6, "mean_absolute_difference_as_percent_of_the_mean_size": 4.5, "mean_absolute_difference_in_changes_between_members_as_percent_of_their_mean_size": null}}}, {"quantity": "the mean over a film of the size of ¹⁷O's C_Q at a hydroxyl's O at charge +2, in MHz", "methods_and_checks": ["Plane-wave PAW DFT in VASP 6.6.1, with the potentials In_d, Ga_d_GW, Zn, O and H, at 450 eV, in a periodic amorphous cell of about 72 metal atoms, made self-consistent at the one k-point (¼, ¼, ¼). Each run begins with a rough one in PBEsol, which in a charged cell gives a BRMIX warning, as it starts from neutral atoms. Every run is a single point at a structure that r²SCAN relaxed in our DFT code, in a cell that a learned potential had quenched. A defect's structure is a minimum from a search about one site. It needn't be the lowest there, nor its charge the stable one. The cell has one defect for about 100 O, and a uniform background cancels any charge. Its O are matched to the perfect film's by the least movement, which also names any vacant site, and a distance from the defect is from the nearest of that site and its H. r²SCAN and LAK are meta-GGAs, and HSE06 is a screened hybrid. A quadrupole coupling, as NMR sees it, is C_Q = eQV_zz/h, where V_zz is the largest principal value in size of the electric field gradient at the nucleus, with the atoms at rest and no spin. η is that tensor's asymmetry, from 0 to 1, and near 1 the sign of C_Q means little. Q is 2.85783 for ²H, −25.58 for ¹⁷O, 772 for ¹¹⁵In, 107 for ⁷¹Ga and 122 for ⁶⁷Zn, in mb (Pyykkö, Mol. Phys. 116, 1328, 2018), the last good to 8%. The cores are frozen, so their polarisation is left out. The atoms described are any H, any hydroxyl's O, the nearest metal to any H on metal and, where electrons are trapped, the nearby metal or pair of metals whose spheres gain most s electrons in r²SCAN. Beside an H, those must also match the metals that hold the electrons in our DFT code. If that leaves no O or no metal, the most changed one is added, which is that within 4 Å whose 1s level the defect moves most, up or down. In, Ga and Zn count as bonded to O within 2.65, 2.35 and 2.5 Å, and to H within 2.45, 2.2 and 2.25, and H to O within 1.3. Against PySCF's r²SCAN with all electrons in 11 small molecules, the gradients at In, Ga and Zn were on average 10 to 12% too small with the usual potentials, and 2 to 4% with semicore ones, which free the next s and p shells. With either they were about 4% too small at O, and 3% too large at H. In four cells of amorphous InGaZnO₄, semicore potentials raised In's by 10%, Ga's by 9% and Zn's by 4%. No value here is corrected for that. In five defects' cells with the usual potentials, a cutoff of 600 eV or four k-points moved an element's in r²SCAN by under 1% on average. No larger cell was tried, and no second code has repeated a film. Against seven measured couplings of Zn, Ga and O in crystalline oxides and hydroxides, r²SCAN's median miss was 20%, which misses our bar of 15%, LAK's 20% and HSE06's 18%. r²SCAN's were 20 to 26% too small at three Ga, 43% at the one Zn, and up to 17% too large at three O. With semicore potentials, which we tried afterwards, its median miss was 18%. We found none at In or H, or in a film. Sites with no such form, which can be most of them, give no value. Two sites that lead to one form count once, and a quantity is over those that have it in all its methods. The methods share their atoms, so they can agree on a difference that is only the sample's scatter."], "members": [{"member": "In:Ga:Zn = 2:1:0, cooled at 10 K/ps", "note": "Over 8 values, with a standard error of about 0.34. In 2, the form leaves a lasting rearrangement of the film.", "r²SCAN": 5.49, "LAK": 5.59, "HSE06": 5.54}, {"member": "In:Ga:Zn = 2:1:1, cooled at 10 K/ps", "note": "Over 8 values, with a standard error of about 0.27. In 1, the form leaves a lasting rearrangement of the film.", "r²SCAN": 5.88, "LAK": 6.08, "HSE06": 5.9}, {"member": "In:Ga:Zn = 4:2:3, cooled at 10 K/ps", "note": "Over 6 values, with a standard error of about 0.64.", "r²SCAN": 5.18, "LAK": 5.47, "HSE06": 5.19}, {"member": "In:Ga:Zn = 2:1:2, cooled at 10 K/ps", "note": "Over 7 values, with a standard error of about 0.40. In 2, the form relaxes to another structure in HSE06. In 1, the form leaves a lasting rearrangement of the film.", "r²SCAN": 5.02, "LAK": 5.16, "HSE06": 5.12}, {"member": "In:Ga:Zn = 2:1:3, cooled at 10 K/ps", "note": "Over 7 values, with a standard error of about 0.54. In 1, the form leaves a lasting rearrangement of the film.", "r²SCAN": 4.94, "LAK": 5.19, "HSE06": 4.99}], "agreement": {"margin": 0.91, "all methods": {"on_each_member's_sign": {"agree": 5, "disagree": 0}, "on_each_pair's_order": {"agree": 0, "disagree": 0, "too_close_to_tell": 10}}, "LAK against r²SCAN": {"on_each_member's_sign": {"agree": 5, "disagree": 0}, "on_each_pair's_order": {"agree": 0, "disagree": 0, "too_close_to_tell": 10}, "mean_difference": 0.196, "mean_absolute_difference_as_percent_of_the_mean_size": 3.7, "mean_absolute_difference_in_changes_between_members_as_percent_of_their_mean_size": null}, "HSE06 against r²SCAN": {"on_each_member's_sign": {"agree": 5, "disagree": 0}, "on_each_pair's_order": {"agree": 0, "disagree": 0, "too_close_to_tell": 10}, "mean_difference": 0.046, "mean_absolute_difference_as_percent_of_the_mean_size": 0.9, "mean_absolute_difference_in_changes_between_members_as_percent_of_their_mean_size": null}}}, {"quantity": "the mean over a film of the size of ¹⁷O's C_Q at the most changed O within 4 Å at charge 0, in MHz", "methods_and_checks": ["Plane-wave PAW DFT in VASP 6.6.1, with the potentials In_d, Ga_d_GW, Zn, O and H, at 450 eV, in a periodic amorphous cell of about 72 metal atoms, made self-consistent at the one k-point (¼, ¼, ¼). Each run begins with a rough one in PBEsol, which in a charged cell gives a BRMIX warning, as it starts from neutral atoms. Every run is a single point at a structure that r²SCAN relaxed in our DFT code, in a cell that a learned potential had quenched. A defect's structure is a minimum from a search about one site. It needn't be the lowest there, nor its charge the stable one. The cell has one defect for about 100 O, and a uniform background cancels any charge. Its O are matched to the perfect film's by the least movement, which also names any vacant site, and a distance from the defect is from the nearest of that site and its H. r²SCAN and LAK are meta-GGAs, and HSE06 is a screened hybrid. A quadrupole coupling, as NMR sees it, is C_Q = eQV_zz/h, where V_zz is the largest principal value in size of the electric field gradient at the nucleus, with the atoms at rest and no spin. η is that tensor's asymmetry, from 0 to 1, and near 1 the sign of C_Q means little. Q is 2.85783 for ²H, −25.58 for ¹⁷O, 772 for ¹¹⁵In, 107 for ⁷¹Ga and 122 for ⁶⁷Zn, in mb (Pyykkö, Mol. Phys. 116, 1328, 2018), the last good to 8%. The cores are frozen, so their polarisation is left out. The atoms described are any H, any hydroxyl's O, the nearest metal to any H on metal and, where electrons are trapped, the nearby metal or pair of metals whose spheres gain most s electrons in r²SCAN. Beside an H, those must also match the metals that hold the electrons in our DFT code. If that leaves no O or no metal, the most changed one is added, which is that within 4 Å whose 1s level the defect moves most, up or down. In, Ga and Zn count as bonded to O within 2.65, 2.35 and 2.5 Å, and to H within 2.45, 2.2 and 2.25, and H to O within 1.3. Against PySCF's r²SCAN with all electrons in 11 small molecules, the gradients at In, Ga and Zn were on average 10 to 12% too small with the usual potentials, and 2 to 4% with semicore ones, which free the next s and p shells. With either they were about 4% too small at O, and 3% too large at H. In four cells of amorphous InGaZnO₄, semicore potentials raised In's by 10%, Ga's by 9% and Zn's by 4%. No value here is corrected for that. In five defects' cells with the usual potentials, a cutoff of 600 eV or four k-points moved an element's in r²SCAN by under 1% on average. No larger cell was tried, and no second code has repeated a film. Against seven measured couplings of Zn, Ga and O in crystalline oxides and hydroxides, r²SCAN's median miss was 20%, which misses our bar of 15%, LAK's 20% and HSE06's 18%. r²SCAN's were 20 to 26% too small at three Ga, 43% at the one Zn, and up to 17% too large at three O. With semicore potentials, which we tried afterwards, its median miss was 18%. We found none at In or H, or in a film. Sites with no such form, which can be most of them, give no value. Two sites that lead to one form count once, and a quantity is over those that have it in all its methods. The methods share their atoms, so they can agree on a difference that is only the sample's scatter."], "members": [{"member": "In:Ga:Zn = 2:1:0, cooled at 10 K/ps", "note": "Over 8 values, with a standard error of about 0.51. In 2, the form leaves a lasting rearrangement of the film. In 1, the form relaxes to another structure in HSE06.", "r²SCAN": 3.54, "LAK": 3.33, "HSE06": 3.7}, {"member": "In:Ga:Zn = 2:1:1, cooled at 10 K/ps", "note": "Over 8 values, with a standard error of about 0.34. In 2, the form leaves a lasting rearrangement of the film.", "r²SCAN": 2.66, "LAK": 2.52, "HSE06": 2.78}, {"member": "In:Ga:Zn = 4:2:3, cooled at 10 K/ps", "note": "Over 6 values, with a standard error of about 0.74.", "r²SCAN": 3.66, "LAK": 3.42, "HSE06": 3.83}, {"member": "In:Ga:Zn = 2:1:2, cooled at 10 K/ps", "note": "Over 7 values, with a standard error of about 0.19. In 3, the form leaves a lasting rearrangement of the film.", "r²SCAN": 3.0, "LAK": 2.8, "HSE06": 3.13}, {"member": "In:Ga:Zn = 2:1:3, cooled at 10 K/ps", "note": "Over 7 values, with a standard error of about 0.38.", "r²SCAN": 3.04, "LAK": 2.88, "HSE06": 3.18}], "agreement": {"margin": 1.05, "all methods": {"on_each_member's_sign": {"agree": 5, "disagree": 0}, "on_each_pair's_order": {"agree": 0, "disagree": 0, "too_close_to_tell": 10}}, "LAK against r²SCAN": {"on_each_member's_sign": {"agree": 5, "disagree": 0}, "on_each_pair's_order": {"agree": 0, "disagree": 0, "too_close_to_tell": 10}, "mean_difference": -0.19, "mean_absolute_difference_as_percent_of_the_mean_size": 6.0, "mean_absolute_difference_in_changes_between_members_as_percent_of_their_mean_size": null}, "HSE06 against r²SCAN": {"on_each_member's_sign": {"agree": 5, "disagree": 0}, "on_each_pair's_order": {"agree": 0, "disagree": 0, "too_close_to_tell": 10}, "mean_difference": 0.144, "mean_absolute_difference_as_percent_of_the_mean_size": 4.5, "mean_absolute_difference_in_changes_between_members_as_percent_of_their_mean_size": null}}}, {"quantity": "the mean over a film of the size of ⁷¹Ga's C_Q at the nearest metal to an H on metal at charge 0, in MHz", "methods_and_checks": ["Plane-wave PAW DFT in VASP 6.6.1, with the potentials In_d, Ga_d_GW, Zn, O and H, at 450 eV, in a periodic amorphous cell of about 72 metal atoms, made self-consistent at the one k-point (¼, ¼, ¼). Each run begins with a rough one in PBEsol, which in a charged cell gives a BRMIX warning, as it starts from neutral atoms. Every run is a single point at a structure that r²SCAN relaxed in our DFT code, in a cell that a learned potential had quenched. A defect's structure is a minimum from a search about one site. It needn't be the lowest there, nor its charge the stable one. The cell has one defect for about 100 O, and a uniform background cancels any charge. Its O are matched to the perfect film's by the least movement, which also names any vacant site, and a distance from the defect is from the nearest of that site and its H. r²SCAN and LAK are meta-GGAs, and HSE06 is a screened hybrid. A quadrupole coupling, as NMR sees it, is C_Q = eQV_zz/h, where V_zz is the largest principal value in size of the electric field gradient at the nucleus, with the atoms at rest and no spin. η is that tensor's asymmetry, from 0 to 1, and near 1 the sign of C_Q means little. Q is 2.85783 for ²H, −25.58 for ¹⁷O, 772 for ¹¹⁵In, 107 for ⁷¹Ga and 122 for ⁶⁷Zn, in mb (Pyykkö, Mol. Phys. 116, 1328, 2018), the last good to 8%. The cores are frozen, so their polarisation is left out. The atoms described are any H, any hydroxyl's O, the nearest metal to any H on metal and, where electrons are trapped, the nearby metal or pair of metals whose spheres gain most s electrons in r²SCAN. Beside an H, those must also match the metals that hold the electrons in our DFT code. If that leaves no O or no metal, the most changed one is added, which is that within 4 Å whose 1s level the defect moves most, up or down. In, Ga and Zn count as bonded to O within 2.65, 2.35 and 2.5 Å, and to H within 2.45, 2.2 and 2.25, and H to O within 1.3. Against PySCF's r²SCAN with all electrons in 11 small molecules, the gradients at In, Ga and Zn were on average 10 to 12% too small with the usual potentials, and 2 to 4% with semicore ones, which free the next s and p shells. With either they were about 4% too small at O, and 3% too large at H. In four cells of amorphous InGaZnO₄, semicore potentials raised In's by 10%, Ga's by 9% and Zn's by 4%. No value here is corrected for that. In five defects' cells with the usual potentials, a cutoff of 600 eV or four k-points moved an element's in r²SCAN by under 1% on average. No larger cell was tried, and no second code has repeated a film. Against seven measured couplings of Zn, Ga and O in crystalline oxides and hydroxides, r²SCAN's median miss was 20%, which misses our bar of 15%, LAK's 20% and HSE06's 18%. r²SCAN's were 20 to 26% too small at three Ga, 43% at the one Zn, and up to 17% too large at three O. With semicore potentials, which we tried afterwards, its median miss was 18%. We found none at In or H, or in a film. Sites with no such form, which can be most of them, give no value. Two sites that lead to one form count once, and a quantity is over those that have it in all its methods. The methods share their atoms, so they can agree on a difference that is only the sample's scatter."], "members": [{"member": "In:Ga:Zn = 2:1:0, cooled at 10 K/ps", "note": "Over 9 values, with a standard error of about 3.0. In 2, the form leaves a lasting rearrangement of the film. In 1, the form relaxes to another structure in HSE06.", "r²SCAN": 18.5, "LAK": 18.6, "HSE06": 19.0}, {"member": "In:Ga:Zn = 2:1:1, cooled at 10 K/ps", "note": "Over 4 values, with a standard error of about 2.7. In 2, the form leaves a lasting rearrangement of the film.", "r²SCAN": 24.0, "LAK": 24.1, "HSE06": 24.6}], "agreement": {"margin": 4.2, "all methods": {"on_each_member's_sign": {"agree": 2, "disagree": 0}, "on_each_pair's_order": {"agree": 1, "disagree": 0}}, "LAK against r²SCAN": {"on_each_member's_sign": {"agree": 2, "disagree": 0}, "on_each_pair's_order": {"agree": 1, "disagree": 0}, "mean_difference": 0.1, "mean_absolute_difference_as_percent_of_the_mean_size": 0.5, "mean_absolute_difference_in_changes_between_members_as_percent_of_their_mean_size": 0.0}, "HSE06 against r²SCAN": {"on_each_member's_sign": {"agree": 2, "disagree": 0}, "on_each_pair's_order": {"agree": 1, "disagree": 0}, "mean_difference": 0.55, "mean_absolute_difference_as_percent_of_the_mean_size": 2.6, "mean_absolute_difference_in_changes_between_members_as_percent_of_their_mean_size": 1.8}}}, {"quantity": "the mean over a film of the size of ⁶⁷Zn's C_Q at the nearest metal to an H on metal at charge 0, in MHz", "methods_and_checks": ["Plane-wave PAW DFT in VASP 6.6.1, with the potentials In_d, Ga_d_GW, Zn, O and H, at 450 eV, in a periodic amorphous cell of about 72 metal atoms, made self-consistent at the one k-point (¼, ¼, ¼). Each run begins with a rough one in PBEsol, which in a charged cell gives a BRMIX warning, as it starts from neutral atoms. Every run is a single point at a structure that r²SCAN relaxed in our DFT code, in a cell that a learned potential had quenched. A defect's structure is a minimum from a search about one site. It needn't be the lowest there, nor its charge the stable one. The cell has one defect for about 100 O, and a uniform background cancels any charge. Its O are matched to the perfect film's by the least movement, which also names any vacant site, and a distance from the defect is from the nearest of that site and its H. r²SCAN and LAK are meta-GGAs, and HSE06 is a screened hybrid. A quadrupole coupling, as NMR sees it, is C_Q = eQV_zz/h, where V_zz is the largest principal value in size of the electric field gradient at the nucleus, with the atoms at rest and no spin. η is that tensor's asymmetry, from 0 to 1, and near 1 the sign of C_Q means little. Q is 2.85783 for ²H, −25.58 for ¹⁷O, 772 for ¹¹⁵In, 107 for ⁷¹Ga and 122 for ⁶⁷Zn, in mb (Pyykkö, Mol. Phys. 116, 1328, 2018), the last good to 8%. The cores are frozen, so their polarisation is left out. The atoms described are any H, any hydroxyl's O, the nearest metal to any H on metal and, where electrons are trapped, the nearby metal or pair of metals whose spheres gain most s electrons in r²SCAN. Beside an H, those must also match the metals that hold the electrons in our DFT code. If that leaves no O or no metal, the most changed one is added, which is that within 4 Å whose 1s level the defect moves most, up or down. In, Ga and Zn count as bonded to O within 2.65, 2.35 and 2.5 Å, and to H within 2.45, 2.2 and 2.25, and H to O within 1.3. Against PySCF's r²SCAN with all electrons in 11 small molecules, the gradients at In, Ga and Zn were on average 10 to 12% too small with the usual potentials, and 2 to 4% with semicore ones, which free the next s and p shells. With either they were about 4% too small at O, and 3% too large at H. In four cells of amorphous InGaZnO₄, semicore potentials raised In's by 10%, Ga's by 9% and Zn's by 4%. No value here is corrected for that. In five defects' cells with the usual potentials, a cutoff of 600 eV or four k-points moved an element's in r²SCAN by under 1% on average. No larger cell was tried, and no second code has repeated a film. Against seven measured couplings of Zn, Ga and O in crystalline oxides and hydroxides, r²SCAN's median miss was 20%, which misses our bar of 15%, LAK's 20% and HSE06's 18%. r²SCAN's were 20 to 26% too small at three Ga, 43% at the one Zn, and up to 17% too large at three O. With semicore potentials, which we tried afterwards, its median miss was 18%. We found none at In or H, or in a film. Sites with no such form, which can be most of them, give no value. Two sites that lead to one form count once, and a quantity is over those that have it in all its methods. The methods share their atoms, so they can agree on a difference that is only the sample's scatter."], "members": [{"member": "In:Ga:Zn = 2:1:1, cooled at 10 K/ps", "note": "Over 4 values, with a standard error of about 3.1.", "r²SCAN": 22.6, "LAK": 22.9, "HSE06": 23.2}, {"member": "In:Ga:Zn = 2:1:2, cooled at 10 K/ps", "note": "Over 4 values, with a standard error of about 4.0. In 3, the form leaves a lasting rearrangement of the film.", "r²SCAN": 23.2, "LAK": 23.6, "HSE06": 23.7}, {"member": "In:Ga:Zn = 2:1:3, cooled at 10 K/ps", "note": "Over 6 values, with a standard error of about 6.5.", "r²SCAN": 28.0, "LAK": 28.4, "HSE06": 29.1}], "agreement": {"margin": 9.2, "all methods": {"on_each_member's_sign": {"agree": 3, "disagree": 0}, "on_each_pair's_order": {"agree": 0, "disagree": 0, "too_close_to_tell": 3}}, "LAK against r²SCAN": {"on_each_member's_sign": {"agree": 3, "disagree": 0}, "on_each_pair's_order": {"agree": 0, "disagree": 0, "too_close_to_tell": 3}, "mean_difference": 0.367, "mean_absolute_difference_as_percent_of_the_mean_size": 1.5, "mean_absolute_difference_in_changes_between_members_as_percent_of_their_mean_size": null}, "HSE06 against r²SCAN": {"on_each_member's_sign": {"agree": 3, "disagree": 0}, "on_each_pair's_order": {"agree": 0, "disagree": 0, "too_close_to_tell": 3}, "mean_difference": 0.733, "mean_absolute_difference_as_percent_of_the_mean_size": 3.0, "mean_absolute_difference_in_changes_between_members_as_percent_of_their_mean_size": null}}}, {"quantity": "the mean over a film of the size of ¹¹⁵In's C_Q at the nearest metal to an H on metal at charge +2, in MHz", "methods_and_checks": ["Plane-wave PAW DFT in VASP 6.6.1, with the potentials In_d, Ga_d_GW, Zn, O and H, at 450 eV, in a periodic amorphous cell of about 72 metal atoms, made self-consistent at the one k-point (¼, ¼, ¼). Each run begins with a rough one in PBEsol, which in a charged cell gives a BRMIX warning, as it starts from neutral atoms. Every run is a single point at a structure that r²SCAN relaxed in our DFT code, in a cell that a learned potential had quenched. A defect's structure is a minimum from a search about one site. It needn't be the lowest there, nor its charge the stable one. The cell has one defect for about 100 O, and a uniform background cancels any charge. Its O are matched to the perfect film's by the least movement, which also names any vacant site, and a distance from the defect is from the nearest of that site and its H. r²SCAN and LAK are meta-GGAs, and HSE06 is a screened hybrid. A quadrupole coupling, as NMR sees it, is C_Q = eQV_zz/h, where V_zz is the largest principal value in size of the electric field gradient at the nucleus, with the atoms at rest and no spin. η is that tensor's asymmetry, from 0 to 1, and near 1 the sign of C_Q means little. Q is 2.85783 for ²H, −25.58 for ¹⁷O, 772 for ¹¹⁵In, 107 for ⁷¹Ga and 122 for ⁶⁷Zn, in mb (Pyykkö, Mol. Phys. 116, 1328, 2018), the last good to 8%. The cores are frozen, so their polarisation is left out. The atoms described are any H, any hydroxyl's O, the nearest metal to any H on metal and, where electrons are trapped, the nearby metal or pair of metals whose spheres gain most s electrons in r²SCAN. Beside an H, those must also match the metals that hold the electrons in our DFT code. If that leaves no O or no metal, the most changed one is added, which is that within 4 Å whose 1s level the defect moves most, up or down. In, Ga and Zn count as bonded to O within 2.65, 2.35 and 2.5 Å, and to H within 2.45, 2.2 and 2.25, and H to O within 1.3. Against PySCF's r²SCAN with all electrons in 11 small molecules, the gradients at In, Ga and Zn were on average 10 to 12% too small with the usual potentials, and 2 to 4% with semicore ones, which free the next s and p shells. With either they were about 4% too small at O, and 3% too large at H. In four cells of amorphous InGaZnO₄, semicore potentials raised In's by 10%, Ga's by 9% and Zn's by 4%. No value here is corrected for that. In five defects' cells with the usual potentials, a cutoff of 600 eV or four k-points moved an element's in r²SCAN by under 1% on average. No larger cell was tried, and no second code has repeated a film. Against seven measured couplings of Zn, Ga and O in crystalline oxides and hydroxides, r²SCAN's median miss was 20%, which misses our bar of 15%, LAK's 20% and HSE06's 18%. r²SCAN's were 20 to 26% too small at three Ga, 43% at the one Zn, and up to 17% too large at three O. With semicore potentials, which we tried afterwards, its median miss was 18%. We found none at In or H, or in a film. Sites with no such form, which can be most of them, give no value. Two sites that lead to one form count once, and a quantity is over those that have it in all its methods. The methods share their atoms, so they can agree on a difference that is only the sample's scatter."], "members": [{"member": "In:Ga:Zn = 4:2:3, cooled at 10 K/ps", "note": "Over 4 values, with a standard error of about 36.", "r²SCAN": 265.0, "LAK": 263.0, "HSE06": 279.0}, {"member": "In:Ga:Zn = 2:1:3, cooled at 10 K/ps", "note": "Over 4 values, with a standard error of about 54. In 1, the form leaves a lasting rearrangement of the film.", "r²SCAN": 299.0, "LAK": 297.0, "HSE06": 313.0}], "agreement": {"margin": 76.0, "all methods": {"on_each_member's_sign": {"agree": 2, "disagree": 0}, "on_each_pair's_order": {"agree": 0, "disagree": 0, "too_close_to_tell": 1}}, "LAK against r²SCAN": {"on_each_member's_sign": {"agree": 2, "disagree": 0}, "on_each_pair's_order": {"agree": 0, "disagree": 0, "too_close_to_tell": 1}, "mean_difference": -2.0, "mean_absolute_difference_as_percent_of_the_mean_size": 0.7, "mean_absolute_difference_in_changes_between_members_as_percent_of_their_mean_size": null}, "HSE06 against r²SCAN": {"on_each_member's_sign": {"agree": 2, "disagree": 0}, "on_each_pair's_order": {"agree": 0, "disagree": 0, "too_close_to_tell": 1}, "mean_difference": 14.0, "mean_absolute_difference_as_percent_of_the_mean_size": 5.0, "mean_absolute_difference_in_changes_between_members_as_percent_of_their_mean_size": null}}}]}